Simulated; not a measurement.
{"formula": "Ni2AsTe2", "space_group": "P6_3/mmc", "property": "optical response and colour of a metal", "method": {"name": "r²SCAN+rVV10", "program": "dft", "known_error": "In our tests on 21 metals, its reflectance near 633 nm missed the measured one by 4 percentage points in the median, but by 19 to 28 in copper, TiN and AuAl₂, and in an earlier test by 38 in VN."}, "notes": ["The spectrum is that of independent particles, without local fields or spin–orbit coupling. The free electrons' damping isn't calculated, but taken as 0.1 eV. The transitions between bands are smeared by 0.1 eV, and their lifetimes, which would smooth peaks and dips, are left out.", "A reflectance is a flat surface's at normal incidence, and the colour is that of its mirror reflection in daylight. They and ε are means over polarisations. The film is free-standing and has that mean ε, and the sunlight is AM1.5G. The sphere is far smaller than the wavelength, and a value for a range is a mean over photon energy. The dip is the lowest clear local minimum from 390 to 750 nm, and its place is only rough.", "Local fields would change ε most for light polarised perpendicular to its layers.", "The lowest plasmon is taken as the first energy at which ε₁ rises through zero with an ε₂ under 2, or under 5 if that zero is sharp. The strongest peak of energy loss can lie far higher. Over 8 eV ε₁ often grazes zero, so the plasmon can be many eV wide, and another zero could have counted. Its energy hasn't been tested against measurement."], "values": {"unscreened_plasma_energy_of_free_electrons_eV": 4.27, "least_unscreened_plasma_energy_over_polarisations_eV": 2.35, "polarisation_of_plasmon_and_onset": "across c", "lowest_plasmon_eV": 18.65, "interband_onset_eV": null, "reflectance_percent": {"450 nm": 53, "550 nm": 61, "633 nm": 60, "650 nm": 61}, "permittivity_at_633_nm": {"ε1": -4.8, "ε2": 22}, "dip_in_reflectance": {"wavelength_nm": 620, "reflectance_percent": 59}, "interband_ε2": {"0.5 eV": 26, "0.75 eV": 42, "1 eV": 31, "1.25 eV": 28, "1.5 eV": 41, "2 eV": 21, "3 eV": 12, "5 eV": 7.3}, "plasmonic_quality_−ε1/ε2_at_633_nm": 0.22, "colour_CIELAB": {"L*": 82, "a*": -5, "b*": 7, "C*": 8}, "sunlight_absorbed_by_an_opaque_piece_percent": 39, "daylight_through_a_10_nm_film_percent": 21, "width_of_hyperbolic_range_eV": 0.0, "absorption_of_a_small_sphere_in_water_um2_per_um3": {"400 to 700 nm": 17, "700 to 1350 nm": 4.1}, "mean_interband_ε2_from_800_to_2500_nm": 34}, "structure": {"cell": {"a": 3.729, "c": 16.527}, "sites": [["Ni", "4e", 0, 0, 0.1754], ["As", "2c", "1/3", "2/3", 0.25], ["Te", "4f", "1/3", "2/3", 0.5965]], "relaxed_in": "r²SCAN+rVV10", "starting_structure": "a calculated one, made by putting other elements into a structure from the Materials Project or the Crystallography Open Database and relaxing it with the learned potential PET-OMat"}, "ground_state": {"method": "r²SCAN+rVV10", "program": "dft", "energy_above_hull_meV_per_atom": 10, "magnetic_order": "none"}, "notes_on_the_results": {"notes": ["The free electrons' plasma energy is 4.27 eV (5.0 across c and 2.4 along c). The plasmon is given for light polarised across c, where the crystal conducts best. That polarisation's ε₁ first rises through zero at 1.16 eV, but with an ε₂ of 20 that is too damped to count as a plasmon. The lowest zero that is sharp, or has little loss, is the plasmon at 18.65 eV.", "Up to 8 eV, the mean ε₂ of the transitions between bands has local peaks of 47 at 0.8 eV and 42 at 1.5 eV. For light polarised across c, the ε₂ of the transitions between bands is already over 1 at 0.3 eV, the lowest energy that is looked at, so no onset is given. A clear window, in which it stays under 1 just above the plasmon, is looked for only where the plasmon lies under 5 eV.", "At 633 nm, by axis, ε is −7.8 + 22i across c and 1.1 + 21i along c. Depending on the polarisation, it reflects 63% across c and 53% along c, a contrast of 9 points by the unrounded values.", "The absorption of a small sphere of it in water has no strong, clear peak between 0.5 and 5 eV, but rises to 70 μm² per μm³ by 5 eV. The sphere's plasmon needs ε₁ near −3.5 and a small ε₂.", "From 0.34 eV to 1.16 eV, ε₁ is negative for one polarisation and positive for another, and that is the widest of several such stretches. But to count as hyperbolic it has to be larger in size than ε₂ in both, and no such range is 0.05 eV wide. Within that stretch it comes nearest at 1.06 eV, where ε is −13 + 25i across c and 16 + 30i along c."]}, "run_times": {"this_property": ["r²SCAN+rVV10 single point with independent-particle optics (10 atoms, 432 k-points, 164 bands, k·p interpolation between the k-points): 1.8 min on 4 vCPUs (AMD EPYC)."]}}